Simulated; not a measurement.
{"formula": "YNi2PaO6", "space_group": "P2_1/c", "property": "refractive index and optical absorption", "method": {"name": "r²SCAN+U by independent particles, moved to HSE06's gap, without excitons, local fields, phonons or spin–orbit coupling", "program": "dft", "known_error": "We have no test on magnets, and in our tests on 54 other crystals with direct gaps over 1.2 eV, it missed the refractive index measured below the gap by 3% on average."}, "notes": ["In a magnet one shift for all transitions is crude, and those within an ion's own shell, which colour many such crystals, are missing. If p, d or f levels of Pa form a band edge, spin–orbit coupling mixes them, which can brighten a weak or forbidden transition, though not one that parity forbids, and can shrink the spread between polarisations. r²SCAN+U misplaces the f levels of Pa, so the transitions from or to them are unreliable.", "Spin–orbit coupling, which is left out, narrows the band gap by an estimated 0.08 eV, and may move the onsets by as much.", "The onsets share the error of HSE06's gap. In our tests on 44 magnetic insulators of 3d metals, HSE06 missed the measured gap, mostly an edge of absorption, by 0.7 eV on average, and was usually too wide.", "Coordinates of k are in the reciprocal axes of the conventional cell.", "The remaining notes are on the crystal's structure and ground state.", "Few compounds of Pa have been made, so a missing competing phase is likelier than usual.", "In our tests on oxides of divalent Mn or Ni, the gap in r²SCAN with a U was mostly too narrow, by up to 1.8 eV.", "r²SCAN+U can choose the wrong magnetic order, or give one to a crystal that really has none."], "values": {"refractive_index_at_long_wavelengths": 2.08, "electronic_permittivity": 4.32, "refractive_index_at_589_nm": 2.13, "refractive_index_at_589_nm_by_polarisation": {"at 61° from c": 2.09, "at 28° from a": 2.15, "along b": 2.16}, "birefringence_at_long_wavelengths": 0.073, "birefringence_at_589_nm": 0.076, "abbe_number": 28, "onset_of_direct_absorption_at_1_per_μm_eV": 4.32, "onset_above_band_gap_eV": 0.1, "onset_of_direct_absorption_at_10_per_μm_eV": 4.5, "direct_absorption_at_589_nm_per_μm": 0, "efficiency_of_an_ideal_solar_cell_0.5_μm_thick_by_direct_absorption_percent": 0.0}, "structure": {"cell": {"a": 5.481, "b": 5.587, "c": 9.873, "beta": 123.13}, "sites": [["Y", "2a", 0, 0, 0], ["Ni", "4e", 0.2322, 0.0228, 0.7482], ["Pa", "2d", 0.5, 0, 0.5], ["O", "4e", 0.1051, 0.127, 0.2527], ["O", "4e", 0.2452, 0.6575, 0.0811], ["O", "4e", 0.4375, 0.1711, 0.0856]], "relaxed_in": "r²SCAN+U (U = 2.4 eV on Ni)", "starting_structure": "a calculated one from the Alexandria database"}, "ground_state": {"method": "r²SCAN+U", "program": "dft", "energy_above_hull_meV_per_atom": 267, "magnetic_order": "antiferromagnetic"}, "notes_on_the_results": {"notes": ["Every transition is moved up by 1.13 eV, which makes the least direct gap 4.22 eV, as in HSE06. That is also its band gap.", "The transition across r²SCAN+U's least direct gap, at the zone-boundary point k = (0.5, 0, 0), is weak: its Kane energy 2|p|²/m is 0.05 eV, as a mean over polarisations. No transition at that point up to 3.0 eV higher has a mean Kane energy of 1 eV.", "Some polarisation reaches 1 per μm at 4.25 eV, and at 4.40 eV all of them do, a spread of 0.15 eV. The first polarisation lies along b and the last at 14° from a, 90° apart.", "Up to 11 eV, the mean ε₂, smoothed by 0.1 eV, has a peak of 4.8 at 8.9 eV."]}, "run_times": {"this_property": ["HSE06 single point with band energies (20 atoms, 24 k-points, bands at 5 k-points, spin-polarised): 3.3 min on 16 vCPUs (AMD EPYC).", "r²SCAN+U single point with independent-particle optics, 2 runs (20 atoms, 150 k-points, spin-polarised): 2.4 min (1 k-point for the optics, 85 empty bands) and 14 min (111 empty bands, k·p interpolation between the k-points) on 16 vCPUs (Intel Xeon).", "Together these used 5.3 vCPU-hours."]}}